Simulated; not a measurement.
{"material": "P-3m1 PtSe₂(0001) on Fm-3m PbS(111)", "family": "metals on semiconductors and insulators", "design": {"substrate": "PbS", "film": "PtSe2", "fit": 1}, "method": "One abrupt interface between two stoichiometric slabs in vacuum, at 0 K, with the film strained to the substrate. Indices are on the axes of each space group's standard setting. Each crystal was relaxed beforehand in r²SCAN+rVV10 in VASP. The learned potential PET-MAD ranked its faces and endings, and with D3 chose the arrangement, and but for magnetic metals and some other magnets set the film's thinning and inner displacements and each slab's far face, which DFT holds as they are. r²SCAN+rVV10 in our DFT code (PAW, 480 eV, dipole correction) relaxed up to 6 Å on each side of the interface, and the same atoms of each slab alone, for up to three pairs of endings. The values are those of the pair with the highest work of separation less the cost of its two cuts, which is the potential's less what the bare slabs gain in DFT. Band edges are those of the unstrained bulk crystals in HSE06, plus any spin–orbit shift, lined up by the atoms' potentials in each slab's middle, and followed to the interface along any field there. The spin–orbit shifts of PbS are HSE06's own, on that build. They're how far the whole zone's edges move, against the mean potential, when the coupling is turned on.", "check_against_measurements": {"summary": "The barriers were compared with published measurements on 249 pairs, whatever face was measured and with a pair's two barriers related by its measured gap, and were 0.45 eV off for electrons and 0.53 for holes (root mean square), with the largest misses on wide gaps. Their differences between two substrates under one metal beat predicting none, though for electrons only narrowly without the gaps of over 5 eV, but those between two metals on one substrate didn't: they were 0.44 eV off against 0.38, though 70% of those measured at 0.2 eV or more had the right sign. The works were compared with those of 62 pairs, mostly from liquid drops on ceramics or glass and then raised by 28% (the median by which the solid metals' calculated surface energies exceed their liquids' measured surface tensions), and were 0.76 J/m² too high on average, most of all on nitrides, SiC and diamond, and their differences were worse than predicting none (1.04 against 0.54 J/m²). The dipole is unchecked. Where two metals' barriers were calculated to differ by 0.65 eV or more, the measured difference was typically a third of that, so a ranking of metals is the calculation's, and may not hold in real contacts. The 25 electron barriers that were calculated at 0.6 eV or less, with 1.5 eV or more for holes, were 0.5 eV too low on average. About a fifth of the library was added after this comparison: most of its magnets, ordered alloys and semimetals, every crystal of over 24 atoms, and those with Pr, Nd or a noble gas. Eleven electron barriers with those metals, seven of them Cr's, were then 0.77 eV off, or 0.43 without Cr on BN, which was 2.2 eV too low. Three more were stopped unfinished.", "properties": {"electron barrier": {"bar": "missed, with an error in a change of substrate of 0.63 eV, against a bar of 0.40 and 1.31 for predicting no change", "least_change_taken_as_resolved": "0.65 eV"}, "hole barrier": {"bar": "missed, with an error in a change of substrate of 0.80 eV, against a bar of 0.40 and 1.71 for predicting no change", "least_change_taken_as_resolved": "0.8 eV"}}, "failed": {"a barrier's change between two metals on one substrate": "an error of 0.44 eV, against a bar of 0.40 and 0.38 for predicting no change", "work of separation": "an error in a change of 1.04 J/m², against a bar of 0.45 and 0.54 for predicting no change"}}, "known_limit": "Against measurements of liquid metals on crystals with a gap, this method's works of separation did worse than predicting no change. They are those of ideal, clean faces, and can be many times the measured ones, above all on diamond, SiC and nitrides. Our DFT code often warns that a k-mesh, which is shifted off Γ, lacks the crystal's symmetry. For 107 bulk crystals with that warning, the HSE06 gaps were within 0.1 eV of VASP's. Its effect on the slabs is untested.", "warnings": ["Nothing tests how far the two crystals would react in time, or whether this interface could be grown. Other faces, endings or oxygen contents can give very different values."], "caution": "Some of these results are doubtful; see the notes after them.", "substrate": {"formula": "PbS", "space_group": "Fm-3m", "lattice_lengths_A": [5.944, 5.944, 5.944], "face": "(111)", "cells_in_the_ending": 2, "outer_planes_before_relaxing": "Pb, S₂ at 1.7 Å", "on_the_relaxed_bare_face": "each element's outermost atom lies at a depth of 0.0 Å for Pb and 1.3 Å for S", "hse06_gap_eV": 0.3, "r2scan_rvv10_gap_without_spin_orbit_coupling_eV": 0.59, "spin_orbit_coupling_included": true, "bare_ionisation_energy_eV": 4.01, "bare_electron_affinity_eV": 3.71}, "film": {"formula": "PtSe2", "space_group": "P-3m1", "lattice_lengths_A": [3.73, 3.73, 5.346], "face": "(0001)", "cells_in_the_ending": 1, "outer_planes_before_relaxing": "Se, Pt at 1.3 Å, Se at 2.6 Å", "on_the_relaxed_bare_face": "each element's outermost atom lies at a depth of 0.0 Å for Se and 1.4 Å for Pt", "note": "The lattice lengths are the unstrained crystal's, and the bare levels the strained film's.", "bare_work_function_eV": 4.95}, "fit": "8 cells of PtSe₂(0001) on 6 of PbS(111), with [11-20] along [1-21], in 91.8 Å² and 156 atoms; the film is strained by −2.4% and −2.4% in the plane and +4.0% along its normal", "values": {"electron_barrier_eV": 0.32, "hole_barrier_eV": -0.02, "work_of_separation_J_per_m2": 0.25, "shortest_distance_across_A": 3.26, "interface_dipole_eV": 0.92}, "standard_errors": {"electron_barrier_eV": 0.29, "hole_barrier_eV": 0.29, "interface_dipole_eV": 0.29}, "definitions": {"electron_barrier_eV": "The substrate's conduction edge less the Fermi level.", "hole_barrier_eV": "The Fermi level less the substrate's valence edge.", "work_of_separation_J_per_m2": "The energy to part the interface into two relaxed slabs, with the film still strained.", "shortest_distance_across_A": "The shortest distance between an atom of the substrate and one of the film.", "interface_dipole_eV": "How far joining raises the film's levels against the substrate's, from where a common vacuum level puts them.", "standard_errors": "Rough allowances for tied endings, a field in a slab, charge in r²SCAN's bands or a semimetal's gap on the k-mesh. They aren't statistical, and leave out the method's own error."}, "search": ["the learned potential PET-MAD, with D3's dispersion, relaxed 32 placings, and has a work of separation of 0.34 J/m² for this one", "PbS(111) is made neutral by a partly filled outer plane, and ends, before relaxing and in 2 cells of its face, in Pb, S₂ at 1.7 Å", "PtSe₂ ends, before relaxing and in one cell of its face, in Se, Pt at 1.3 Å, Se at 2.6 Å"], "other_endings": [], "bonding": "shortest distance across 3.26 Å (Se–Pb, the film's atom first); contacts within 1.17 times their covalent radii and 0.7 Å of both atoms' shortest: none", "structure": {"cell_A": [[0.0, 7.28, 0.0], [-12.61, 0.0, 0.0], [0.0, 0.0, 53.76]], "symbols": "Pb S S Pb Pb S S Pb Pb S S Pb Pb S S Pb Pb S S Pb Pb S S Pb Pb S S Pb Pb S S Pb Pb S S Pb Pb S S Pb Pb S S Pb Pb S S Pb Pb S S Pb Pb S S Pb Pb S S Pb Pb S S Pb Pb S S Pb Pb S S Pb Pb S S Pb Pb S S Pb Pb S S Pb Se Pt Se Se Pt Se Se Pt Se Se Pt Se Se Pt Se Se Pt Se Se Pt Se Se Pt Se Se Pt Se Se Pt Se Se Pt Se Se Pt Se Se Pt Se Se Pt Se Se Pt Se Se Pt Se Se Pt Se Se Pt Se Se Pt Se Se Pt Se Se Pt Se Se Pt Se Se Pt Se Se Pt Se", "substrate_atoms": 84, "positions_from_the_learned_potential_A": [[-6.3, 6.24, 6.84], [-8.41, 5.03, 8.15], [-6.31, 1.09, 8.36], [-8.41, 0.05, 9.99], [-6.3, 3.64, 10.0], [-6.31, 5.99, 11.76], [-8.41, 2.51, 11.67], [-6.3, 1.21, 13.45], [-8.41, 4.85, 13.45], [-8.41, 0.0, 15.16], [-6.3, 3.64, 15.16], [-8.41, 2.43, 16.88], [-6.3, 6.07, 16.88], [-6.3, 1.21, 18.59], [-8.41, 4.85, 18.59], [-6.3, 3.64, 20.31], [-8.41, 0.0, 20.31], [-8.41, 2.43, 22.03], [-6.3, 6.07, 22.03], [-8.41, 4.85, 23.74], [-6.3, 1.21, 23.74], [-6.3, 3.68, 25.36], [-8.39, 7.22, 25.44], [-6.3, 6.06, 27.21], [-8.42, 2.37, 27.18], [-8.38, 4.69, 29.0], [-6.31, 1.22, 28.69], [-6.34, 3.33, 30.31], [-2.1, 6.24, 6.84], [-4.2, 5.03, 8.15], [-2.11, 1.09, 8.36], [-4.21, 0.05, 9.99], [-2.1, 3.64, 10.0], [-2.1, 5.99, 11.76], [-4.2, 2.51, 11.67], [-2.1, 1.21, 13.45], [-4.2, 4.85, 13.45], [-4.2, 0.0, 15.16], [-2.1, 3.64, 15.16], [-4.2, 2.43, 16.88], [-2.1, 6.07, 16.88], [-2.1, 1.21, 18.59], [-4.2, 4.85, 18.59], [-2.1, 3.64, 20.31], [-4.2, 0.0, 20.31], [-4.2, 2.43, 22.03], [-2.1, 6.07, 22.03], [-4.2, 4.85, 23.74], [-2.1, 1.21, 23.74], [-2.1, 3.73, 25.39], [-4.2, 7.21, 25.46], [-2.09, 6.1, 27.19], [-4.19, 2.38, 27.2], [-4.29, 4.68, 29.02], [-2.1, 1.35, 28.85], [-2.06, 3.61, 30.27], [-10.5, 6.24, 6.84], [-12.61, 5.03, 8.15], [-10.51, 1.09, 8.36], [-0.0, 0.05, 9.99], [-10.5, 3.64, 10.0], [-10.51, 5.99, 11.76], [-12.61, 2.51, 11.67], [-10.51, 1.21, 13.45], [-12.61, 4.85, 13.45], [0.0, 0.0, 15.16], [-10.51, 3.64, 15.16], [0.0, 2.43, 16.88], [-10.51, 6.07, 16.88], [-10.51, 1.21, 18.59], [-12.61, 4.85, 18.59], [-10.51, 3.64, 20.31], [0.0, 0.0, 20.31], [0.0, 2.43, 22.03], [-10.51, 6.07, 22.03], [0.0, 4.85, 23.74], [-10.51, 1.21, 23.74], [-10.51, 3.72, 25.38], [-0.01, 7.19, 25.49], [-10.5, 6.1, 27.21], [-0.0, 2.39, 27.21], [-12.57, 4.79, 28.83], [-10.51, 1.33, 28.82], [-10.53, 3.55, 30.3], [-7.06, 6.46, 46.92], [-8.11, 4.64, 45.56], [-6.01, 4.63, 44.22], [-7.07, 6.46, 41.44], [-8.12, 4.64, 40.08], [-6.02, 4.64, 38.72], [-7.08, 6.45, 35.92], [-8.12, 4.64, 34.56], [-6.0, 4.67, 33.26], [-3.91, 4.64, 46.92], [-4.96, 2.82, 45.56], [-2.86, 2.81, 44.22], [-3.91, 4.64, 41.44], [-4.97, 2.82, 40.08], [-2.86, 2.82, 38.72], [-3.9, 4.64, 35.94], [-4.98, 2.82, 34.6], [-2.9, 2.79, 33.24], [-7.06, 2.82, 46.92], [-8.11, 1.0, 45.56], [-6.01, 0.99, 44.22], [-7.07, 2.82, 41.44], [-8.12, 1.0, 40.08], [-6.02, 1.0, 38.72], [-7.09, 2.81, 35.93], [-8.11, 0.98, 34.56], [-6.0, 1.0, 33.22], [-3.91, 1.0, 46.92], [-4.96, 6.46, 45.56], [-2.86, 6.45, 44.22], [-3.91, 1.0, 41.44], [-4.97, 6.46, 40.08], [-2.86, 6.46, 38.72], [-3.89, 1.0, 35.93], [-4.95, 6.47, 34.59], [-2.87, 6.45, 33.19], [-0.76, 6.46, 46.92], [-1.81, 4.64, 45.56], [-12.32, 4.63, 44.22], [-0.76, 6.46, 41.44], [-1.81, 4.64, 40.08], [-12.32, 4.64, 38.72], [-0.75, 6.44, 35.88], [-1.82, 4.63, 34.56], [-12.34, 4.62, 33.17], [-10.21, 4.64, 46.92], [-11.26, 2.82, 45.56], [-9.16, 2.81, 44.22], [-10.22, 4.64, 41.44], [-11.27, 2.82, 40.08], [-9.17, 2.82, 38.72], [-10.24, 4.63, 35.88], [-11.27, 2.81, 34.52], [-9.14, 2.8, 33.2], [-0.76, 2.82, 46.92], [-1.81, 1.0, 45.56], [-12.32, 0.99, 44.22], [-0.76, 2.82, 41.44], [-1.81, 1.0, 40.08], [-12.32, 1.0, 38.72], [-0.74, 2.8, 35.89], [-1.81, 0.98, 34.55], [-12.33, 1.0, 33.15], [-10.21, 1.0, 46.92], [-11.26, 6.46, 45.56], [-9.16, 6.45, 44.22], [-10.22, 1.0, 41.44], [-11.27, 6.46, 40.08], [-9.17, 6.46, 38.72], [-10.23, 0.98, 35.87], [-11.27, 6.45, 34.51], [-9.16, 6.45, 33.17]], "relaxed_positions_A": [[-6.3, 6.24, 6.84], [-8.41, 5.03, 8.15], [-6.31, 1.09, 8.36], [-8.41, 0.05, 9.99], [-6.3, 3.64, 10.0], [-6.31, 5.99, 11.76], [-8.41, 2.51, 11.67], [-6.3, 1.21, 13.45], [-8.41, 4.85, 13.45], [-8.41, 0.0, 15.16], [-6.3, 3.64, 15.16], [-8.41, 2.43, 16.88], [-6.3, 6.07, 16.88], [-6.3, 1.21, 18.59], [-8.41, 4.85, 18.59], [-6.3, 3.64, 20.31], [-8.41, 0.0, 20.31], [-8.41, 2.43, 22.03], [-6.3, 6.07, 22.03], [-8.41, 4.85, 23.74], [-6.3, 1.21, 23.74], [-6.3, 3.69, 25.4], [-8.4, 7.23, 25.47], [-6.3, 6.05, 27.15], [-8.42, 2.35, 27.18], [-8.39, 4.73, 29.0], [-6.31, 1.21, 28.73], [-6.34, 3.38, 30.23], [-2.1, 6.24, 6.84], [-4.2, 5.03, 8.15], [-2.11, 1.09, 8.36], [-4.21, 0.05, 9.99], [-2.1, 3.64, 10.0], [-2.1, 5.99, 11.76], [-4.2, 2.51, 11.67], [-2.1, 1.21, 13.45], [-4.2, 4.85, 13.45], [-4.2, 0.0, 15.16], [-2.1, 3.64, 15.16], [-4.2, 2.43, 16.88], [-2.1, 6.07, 16.88], [-2.1, 1.21, 18.59], [-4.2, 4.85, 18.59], [-2.1, 3.64, 20.31], [-4.2, 0.0, 20.31], [-4.2, 2.43, 22.03], [-2.1, 6.07, 22.03], [-4.2, 4.85, 23.74], [-2.1, 1.21, 23.74], [-2.1, 3.72, 25.42], [-4.21, 7.22, 25.49], [-2.1, 6.09, 27.14], [-4.2, 2.35, 27.19], [-4.26, 4.73, 29.01], [-2.1, 1.34, 28.86], [-2.05, 3.61, 30.2], [-10.5, 6.24, 6.84], [-12.61, 5.03, 8.15], [-10.51, 1.09, 8.36], [-0.0, 0.05, 9.99], [-10.5, 3.64, 10.0], [-10.51, 5.99, 11.76], [-12.61, 2.51, 11.67], [-10.51, 1.21, 13.45], [-12.61, 4.85, 13.45], [0.0, 0.0, 15.16], [-10.51, 3.64, 15.16], [0.0, 2.43, 16.88], [-10.51, 6.07, 16.88], [-10.51, 1.21, 18.59], [-12.61, 4.85, 18.59], [-10.51, 3.64, 20.31], [0.0, 0.0, 20.31], [0.0, 2.43, 22.03], [-10.51, 6.07, 22.03], [0.0, 4.85, 23.74], [-10.51, 1.21, 23.74], [-10.51, 3.72, 25.41], [-0.01, 7.21, 25.51], [-10.5, 6.08, 27.14], [0.0, 2.36, 27.19], [-12.58, 4.82, 28.84], [-10.51, 1.3, 28.84], [-10.54, 3.55, 30.23], [-7.02, 6.45, 47.07], [-8.07, 4.63, 45.71], [-5.97, 4.63, 44.37], [-7.02, 6.46, 41.59], [-8.08, 4.63, 40.23], [-5.97, 4.63, 38.87], [-7.08, 6.45, 35.93], [-8.13, 4.64, 34.56], [-6.0, 4.66, 33.27], [-3.87, 4.63, 47.07], [-4.92, 2.81, 45.71], [-2.82, 2.81, 44.37], [-3.87, 4.64, 41.59], [-4.92, 2.81, 40.23], [-2.82, 2.81, 38.87], [-3.9, 4.64, 35.95], [-4.98, 2.82, 34.62], [-2.92, 2.8, 33.24], [-7.02, 2.81, 47.07], [-8.07, 0.99, 45.71], [-5.97, 0.99, 44.37], [-7.02, 2.82, 41.59], [-8.08, 0.99, 40.23], [-5.97, 0.99, 38.87], [-7.11, 2.81, 35.94], [-8.12, 0.98, 34.57], [-6.01, 0.99, 33.24], [-3.87, 0.99, 47.07], [-4.92, 6.45, 45.71], [-2.82, 6.45, 44.37], [-3.87, 0.99, 41.59], [-4.92, 6.45, 40.23], [-2.82, 6.45, 38.87], [-3.89, 1.01, 35.95], [-4.96, 6.47, 34.62], [-2.89, 6.45, 33.21], [-0.71, 6.45, 47.07], [-1.76, 4.63, 45.71], [-12.27, 4.63, 44.37], [-0.72, 6.46, 41.59], [-1.77, 4.63, 40.23], [-12.28, 4.63, 38.87], [-0.75, 6.44, 35.86], [-1.83, 4.63, 34.55], [-12.35, 4.63, 33.15], [-10.17, 4.63, 47.07], [-11.22, 2.81, 45.71], [-9.12, 2.81, 44.37], [-10.18, 4.64, 41.59], [-11.23, 2.81, 40.23], [-9.12, 2.81, 38.87], [-10.25, 4.64, 35.86], [-11.28, 2.81, 34.5], [-9.14, 2.8, 33.19], [-0.71, 2.81, 47.07], [-1.76, 0.99, 45.71], [-12.27, 0.99, 44.37], [-0.72, 2.82, 41.59], [-1.77, 0.99, 40.23], [-12.28, 0.99, 38.87], [-0.75, 2.81, 35.87], [-1.81, 0.98, 34.54], [-12.34, 0.99, 33.14], [-10.17, 0.99, 47.07], [-11.22, 6.45, 45.71], [-9.12, 6.45, 44.37], [-10.18, 0.99, 41.59], [-11.23, 6.45, 40.23], [-9.12, 6.45, 38.87], [-10.25, 0.99, 35.86], [-11.28, 6.45, 34.5], [-9.15, 6.45, 33.17]], "largest_force_eV_per_A": 0.012}, "notes_on_the_results": {"warnings": ["PbS's bare levels, and so the dipole, are those of its partly filled plane, and may be far from a real surface's. So may the line-up, where the crystals hardly bond.", "Spin–orbit coupling may close or invert PbS's gap, so its edges may be out by a few tenths of an eV.", "The Fermi level has reached r²SCAN's own valence band, whose carriers hold it back, so the barriers are less sure. The edges are read just behind the relaxed atoms.", "A negative barrier's size isn't reliable, since the edges were corrected after the charge had settled, and the k-mesh misses the band's extremum. It means that there is little or no barrier, and that the other is about the gap.", "PtSe₂ has few states at its Fermi level, which its faces, strain or doping can therefore move, and it's calculated without spin–orbit coupling. On this k-mesh its slab shows a gap of 0.58 eV, within which that level is unsure, and the standard errors allow half of it.", "The calculated cell of PtSe₂ differs in shape from its measured one by over 5%, so the fit and the strains may not be the real crystal's.", "The comparison with measurements had no search of the whole zone, and took every spin–orbit shift from r²SCAN, so it doesn't test how the edges of PbS are found here."]}, "run_times": ["structure search with the learned potential PET-MAD and D3 (156 atoms): 211 s on 16 vCPUs (AMD EPYC).", "r²SCAN+rVV10 potentials and edges of a bulk crystal in our DFT code (2 atoms): 5 s on 16 vCPUs (AMD EPYC).", "HSE06 band edges of a bulk crystal in our DFT code (2 atoms): 8 s on 16 vCPUs (AMD EPYC).", "r²SCAN+rVV10 relaxation of a slab in our DFT code, 3 runs (72 to 156 atoms): 108 to 938 s each on 16 vCPUs (Intel Xeon).", "r²SCAN+rVV10 single point of a slab in our DFT code, 2 runs (84 to 156 atoms): 98 to 588 s each on 60 vCPUs (AMD EPYC, Intel Xeon).", "r²SCAN+rVV10 single point of a slab in our DFT code (72 atoms): 351 s on 16 vCPUs (Intel Xeon).", "HSE06 band edges of PbS, at listed points and over the zone, in our DFT code (2 atoms): 9 s on 16 vCPUs (AMD EPYC).", "HSE06 band edges of PbS over the zone, without and with spin–orbit coupling, each started from r²SCAN, in our DFT code (2 atoms): 54 s on 16 vCPUs (Intel Xeon)."]}